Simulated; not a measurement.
{"subject": "Segregation of As in place of Si to the (131) twin boundary of TiSi2 (C54)", "series": ["Guests in place of Si at the (131) twin boundary of TiSi2 (C54), in which the guest changes", "As in place of Si at the grain boundaries of TiSi2 (C54), in which the boundary changes"], "method": "Plane-wave PAW r²SCAN in our DFT code, at a cutoff of 390 eV, with no spin–orbit coupling, zero-point energy or entropy. The periodic cell has 144 sites and one guest for every 0.73 nm² of the boundary, 8.3 Å from its images. Its size is fixed, and its second boundary, whose atoms are held, is 13.7 Å away. The learned potential PET-MAD proposed forms at the boundary from 75 starts. r²SCAN relaxed 11 of those forms, mostly the likeliest to be lowest. The perfect crystal, in a cell of 96 sites, was searched likewise. Throughout, the perfect crystal included, the guest replaces one Si atom. It may prefer another sort of site, which isn't compared here. A guest beside a vacancy wasn't tried, and a large one may lie lower there. Relaxations ran to 0.015 eV/Å, looser than the program's default, on 5 k-points with a Gaussian smearing of 0.25 eV. Each energy is a single point on 27 k-points, at a smearing of 0.15 eV, with a search for lower electronic states, extrapolated to no smearing. In those the program solves a few k-points and interpolates to the rest, which isn't its default, and the search's trials take a coarser mesh. The other cells' meshes are about as dense. The other methods are such single points on r²SCAN's lowest structures, scaled to their own volume of TiSi2: PBEsol (330 eV, lengths × 0.996) and RPBE (330 eV, lengths × 1.0114). Neighbours are an element's atoms up to 1.25 times as far as its nearest. A segregation energy is a form's energy less that of the guest's lowest form in the perfect crystal, so a negative one means that the boundary binds it. Whether the guest would dissolve or precipitate isn't tested.", "known_errors": "In our tests on 6 cases in conducting compounds, twice the area moved the lowest segregation energy by 0.03 eV on average (3% of the mean size, and at most 0.05 eV), and the change in the work of separation by 0.02 eV on average (2% of the mean size, and at most 0.03 eV). Harder searches on other potentials found a form over 0.05 eV lower, in the bulk or at the boundary, in 1 of 20 random cases, and on the faces in 1 of 20. The wider cells were of NiAl, RuAl and TiN, the searches were in those, ZrN and TaN, and neither had a silicide or an antisite.", "lab_check": "Too few measurements could be compared to pass or fail our segregation energies in conducting compounds. Against the only one, a loosely measured free energy in NiAl, r²SCAN bound the guest too strongly, by 438% of the measured size.", "clean_boundary": {"method": "r²SCAN", "crystal": "C54", "disorientation_deg": 66.71, "energy_J_m2": 0.543, "excess_volume_A": -0.03, "work_of_separation_J_m2": 3.09, "roomiest_hole_radius_A": 1.89, "roomiest_hole_radius_in_the_bulk_A": 1.74, "repeat_in_coincidence_cells": 1, "found_by": "A search of 1,175 trials on interatomic potentials, ranked by the learned PET-MAD, varied the grains' slide, the boundary's number of atoms and its repeat, at the crystal's composition. r²SCAN relaxed the lowest candidates, and this is the lowest of those that ended soundly, or the simplest that ties with it."}, "in_the_perfect_crystal": [{"form": "in place of Si", "r²SCAN": {"site_without_the_guest": {"neighbours": "5 Si at a mean 2.66 Å and 5 Ti at a mean 2.67 Å", "Voronoi_volume_A3": 13.9}, "guest_to_neighbours_A": {"Ti": [2.54, 2.54, 2.72, 2.72, 2.78], "Si": [2.6, 2.6, 2.72, 2.88, 2.88, 3.21, 3.21, 3.22, 3.22]}, "guest_Voronoi_volume_A3": 14.4, "largest_move_of_the_host_A": 0.09, "guest_Bader_charge_e": -0.95}}], "at_the_boundary": [{"form": "in place of Si, 0.4 Å from the plane", "such_places_per_nm2": 2.74, "r²SCAN": {"site_without_the_guest": {"neighbours": "5 Si at a mean 2.80 Å and 6 Ti at a mean 2.63 Å", "Voronoi_volume_A3": 14.1}, "guest_to_neighbours_A": {"Ti": [2.52, 2.6, 2.61, 2.64, 2.68, 2.76], "Si": [2.63, 2.78, 2.86, 2.96, 3.07, 3.2, 3.26]}, "guest_Voronoi_volume_A3": 14.6, "largest_move_of_the_host_A": 0.13, "guest_Bader_charge_e": -1.07, "segregation_energy_eV": -0.02}}, {"form": "in place of Si, 1.1 Å from the plane", "such_places_per_nm2": 2.74, "r²SCAN": {"site_without_the_guest": {"neighbours": "4 Si at a mean 2.61 Å and 5 Ti at a mean 2.61 Å", "Voronoi_volume_A3": 13.8}, "guest_to_neighbours_A": {"Ti": [2.54, 2.57, 2.59, 2.64, 2.66], "Si": [2.57, 2.61, 2.63, 3.02, 3.12, 3.18, 3.21]}, "guest_Voronoi_volume_A3": 14.3, "largest_move_of_the_host_A": 0.18, "guest_Bader_charge_e": -1.08, "segregation_energy_eV": 0.05}}, {"form": "in place of Si, 0.5 Å from the plane", "such_places_per_nm2": 2.74, "r²SCAN": {"site_without_the_guest": {"neighbours": "6 Si at a mean 2.68 Å and 4 Ti at a mean 2.67 Å", "Voronoi_volume_A3": 14.1}, "guest_to_neighbours_A": {"Si": [2.53, 2.6, 2.7, 2.71, 2.99, 3.03, 3.16], "Ti": [2.56, 2.68, 2.69, 2.72]}, "guest_Voronoi_volume_A3": 14.8, "largest_move_of_the_host_A": 0.13, "guest_Bader_charge_e": -0.89, "segregation_energy_eV": 0.06}}, {"form": "in place of Si, 1.5 Å from the plane", "such_places_per_nm2": 2.74, "r²SCAN": {"site_without_the_guest": {"neighbours": "5 Si at a mean 2.77 Å and 5 Ti at a mean 2.58 Å", "Voronoi_volume_A3": 14.0}, "guest_to_neighbours_A": {"Si": [2.46, 2.78, 2.99, 3.0, 3.01, 3.07], "Ti": [2.51, 2.53, 2.55, 2.66, 2.68]}, "guest_Voronoi_volume_A3": 14.5, "largest_move_of_the_host_A": 0.12, "guest_Bader_charge_e": -1.05, "segregation_energy_eV": 0.06}}, {"form": "in place of Si, 3.3 Å from the plane", "such_places_per_nm2": 2.74, "r²SCAN": {"site_without_the_guest": {"neighbours": "5 Si at a mean 2.65 Å and 5 Ti at a mean 2.67 Å", "Voronoi_volume_A3": 13.9}, "guest_to_neighbours_A": {"Ti": [2.55, 2.56, 2.7, 2.72, 2.77], "Si": [2.57, 2.59, 2.72, 2.89, 2.9, 3.2, 3.2]}, "guest_Voronoi_volume_A3": 14.4, "largest_move_of_the_host_A": 0.17, "guest_Bader_charge_e": -0.96, "segregation_energy_eV": 0.1}}, {"form": "in place of Si, 3.6 Å from the plane", "such_places_per_nm2": 2.74, "r²SCAN": {"site_without_the_guest": {"neighbours": "5 Si at a mean 2.63 Å and 5 Ti at a mean 2.66 Å", "Voronoi_volume_A3": 13.7}, "guest_to_neighbours_A": {"Ti": [2.54, 2.54, 2.68, 2.71, 2.77], "Si": [2.61, 2.62, 2.62, 2.85, 2.88, 3.22, 3.23]}, "guest_Voronoi_volume_A3": 14.3, "largest_move_of_the_host_A": 0.17, "guest_Bader_charge_e": -0.98, "segregation_energy_eV": 0.1}}, {"form": "in place of Si, 1.9 Å from the plane (the tightest site)", "such_places_per_nm2": 2.74, "r²SCAN": {"site_without_the_guest": {"neighbours": "6 Si at a mean 2.69 Å and 5 Ti at a mean 2.66 Å", "Voronoi_volume_A3": 13.6}, "guest_to_neighbours_A": {"Si": [2.5, 2.58, 2.78, 2.82, 2.87, 3.08], "Ti": [2.51, 2.53, 2.72, 2.73, 2.76]}, "guest_Voronoi_volume_A3": 14.2, "largest_move_of_the_host_A": 0.13, "guest_Bader_charge_e": -1.0, "segregation_energy_eV": 0.15}}, {"form": "in place of Si, 0.9 Å from the plane (the roomiest site)", "such_places_per_nm2": 2.74, "r²SCAN": {"site_without_the_guest": {"neighbours": "5 Si at a mean 2.64 Å and 4 Ti at a mean 2.63 Å", "Voronoi_volume_A3": 14.2}, "guest_to_neighbours_A": {"Ti": [2.52, 2.53, 2.64, 2.8], "Si": [2.55, 2.59, 2.6, 2.83, 2.98, 3.19]}, "guest_Voronoi_volume_A3": 14.7, "largest_move_of_the_host_A": 0.12, "guest_Bader_charge_e": -0.89, "segregation_energy_eV": 0.19}}], "lowest_form": {"segregation_energy_eV": {"r²SCAN": -0.02, "PBEsol": -0.03, "RPBE": -0.04}, "agreement": "In r²SCAN, PBEsol and RPBE the value is within 0.05 eV of zero.", "second_code": "On the same structures and the relaxations' k-points, VASP's r²SCAN differs from our DFT code's by +0.001 eV."}, "cohesion": {"method": "The cell is parted at the weakest cut that was found for the clean boundary (others may be as weak) by 13 Å of vacuum, with a dipole correction, and relaxed. The change in the work of separation is the guest's energy on the faces less that in its lowest form at the boundary (Rice and Wang's measure), so a positive one strengthens it and a negative one embrittles it. This is ideal brittle parting, with no plasticity, and it matters only as far as the guest gathers there. r²SCAN relaxed 4 of the potential's forms on the faces.", "lab_check": "Too few measurements could be compared to pass or fail our changes to cohesion in conducting compounds. r²SCAN had the right sign for 0 of 2 guests that mechanical tests find to strengthen NiAl's boundaries, or for 2 of 2 with the guest left where the cut finds it. No other compound was checked.", "with_the_guest_in_its_lowest_form_on_or_just_under_either_face": {"form": "in place of Si, 0.2 Å beyond the outermost plane of a face that ends in Si and Ti", "r²SCAN": {"site_without_the_guest": {"neighbours": "4 Ti at a mean 2.63 Å and 4 Si at a mean 2.76 Å"}, "guest_to_neighbours_A": {"Ti": [2.55, 2.59, 2.72, 2.84], "Si": [2.57, 2.96, 3.0]}, "largest_move_of_the_host_A": 0.18, "guest_Bader_charge_e": -0.99, "change_in_work_function_eV": -0.02, "segregation_energy_eV": -0.81}, "change_in_work_of_separation_eV_per_guest": {"r²SCAN": -0.79, "PBEsol": -0.71, "RPBE": -0.77}, "at_this_coverage": {"r²SCAN": {"J_m2": -0.17, "percent_of_the_clean_work": -5.6}}, "agreement": "The methods agree on the sign. In r²SCAN, PBEsol and RPBE it lowers the work of separation of the boundary. They span 0.08 eV, or 10% of the largest."}, "with_the_guest_left_where_that_cut_finds_it": "the same form"}, "structure": {"about": "The lowest form at the boundary, relaxed in r²SCAN, in Å, from the guest outwards. The boundary is normal to z.", "cell": [[6.264, 7.484, 0.0], [-3.506, 7.484, 0.0], [0.0, 0.0, 27.433]], "atoms": "As 0.00 0.00 0.00; Ti -2.39 -0.46 0.65; Ti 2.48 -0.47 0.64; Ti 1.44 1.36 -1.70; Si 1.43 2.06 0.79; Ti -1.04 2.43 0.05; Ti 0.25 -1.50 -2.21; Ti 0.10 -1.55 2.28; Si -1.00 1.08 -2.36; Si -1.13 0.92 2.46; Si 1.25 -2.68 0.09; Si -2.19 -0.99 -1.90; Si -1.25 -2.88 0.61; Si 1.35 0.59 2.90; Si 2.71 -1.01 -1.88; Ti -3.44 1.35 -1.70; Si 0.31 3.74 -1.79; Ti 0.21 3.04 2.89; Si -2.33 -1.95 2.96; Si 1.44 -0.16 -4.03; Si -1.06 -3.75 -1.77; Si 2.55 -1.96 2.95; Si -3.64 -2.64 0.09; Si 3.78 0.91 2.39; Si -3.55 0.59 2.90; Si 3.91 1.04 -2.26; Si 0.30 2.37 -3.99; Si 0.14 4.64 0.58; Si -1.00 -0.52 -4.54; Si 1.34 -3.96 -2.12; Si -1.07 -0.58 4.64; Si 1.28 -4.02 2.32; Si 2.73 3.53 -2.11; Si 2.67 3.47 2.34; Ti -2.25 -2.66 -3.92; Si -3.45 -0.16 -4.03; Ti -2.15 1.96 -4.57; Ti 2.63 -2.66 -3.93; Ti -1.17 -4.45 2.89; Si 0.20 1.52 5.23; Ti 1.38 -0.97 5.20; Si 0.20 -3.04 -4.56; Ti -2.25 1.90 4.65; Si 0.03 -5.49 0.78; Ti -2.43 -5.04 0.05; Si 0.09 -3.11 4.67; Ti 2.74 1.96 -4.56; Ti 2.64 1.90 4.65; Si 3.89 -0.52 -4.53; Si 3.82 -0.58 4.62; Ti 0.29 0.83 -6.26; Ti -3.51 -0.97 5.20; Ti 1.48 5.92 2.28; Si 1.58 4.45 -4.55; Si 1.47 4.38 4.67; Si -1.08 -5.14 -3.96; Ti 1.63 5.99 -2.19; Si 1.47 -1.65 -6.22; Si -0.97 4.05 5.16; Si -2.35 -3.44 5.17; Si -0.88 3.32 -6.29; Ti -0.97 -2.04 -6.82; Si -2.15 0.43 -6.87; Si -3.41 -1.65 -6.22; Ti -1.08 -2.10 6.92; Si -2.24 0.38 6.95; Si 2.74 0.43 -6.87; Si 2.64 0.38 6.95; Si 0.20 0.03 7.46; Si 1.57 2.97 -6.78; Si -1.38 -7.45 0.04; Si 1.48 2.92 6.87; Si -2.26 -4.17 -6.28; Ti -0.96 2.52 7.49; Si -1.18 -5.97 5.23; Si 1.36 -2.49 7.52; Si 0.19 -4.51 -6.79; Si 0.10 -4.56 6.87; Si 0.30 -0.70 -8.58; Si -3.52 -2.49 7.52; Ti 0.41 5.45 -6.82; Si -0.87 1.83 -8.51; Ti 0.30 5.39 6.92; Si -4.68 0.03 7.45; Ti -1.09 -6.65 -6.25; Ti 1.45 -3.17 -8.55; Ti -2.34 -4.96 7.49; Ti 1.57 1.45 -9.09; Si -2.14 -1.03 -9.07; Ti 1.47 1.39 9.18; Si -2.25 -1.09 9.18; Si 2.74 -1.03 -9.07; Si 4.01 1.83 -8.51; Si 2.64 -1.09 9.18; Ti -3.32 1.45 -9.09; Si -0.99 -3.56 -9.11; Si -0.97 1.00 9.77; Ti -3.41 1.39 9.18; Ti 0.20 -1.47 9.80; Si 0.39 3.92 -9.11; Si -1.06 -3.61 9.21; Ti 2.83 4.31 -8.54; Si 0.32 3.88 9.21; Si 3.91 1.00 9.77; Si 1.40 -3.97 9.71; Si 2.78 3.52 9.71; Ti -0.88 0.31 -10.84; Si 0.28 -2.19 -10.78; Si 1.68 6.79 -8.57; Si -2.03 2.76 -10.85; Si 1.55 -0.12 -11.41; Si 2.86 2.76 -10.84; Ti 4.00 0.31 -10.84; Ti 1.58 6.02 9.80; Si 0.42 2.43 -11.34; Si 1.48 -0.18 11.61; Si 0.30 2.31 11.48; Si -3.33 -0.12 -11.41; Ti -2.16 -2.58 -11.45; Si -0.99 -0.38 11.94; Ti -2.30 -2.64 11.56; Si -3.40 -0.18 11.61; Si 1.66 5.30 -10.78; Ti 2.59 -2.64 11.56; Si 0.13 -3.12 11.82; Ti -2.13 1.99 12.02; Si -0.96 -5.05 -11.34; Ti -0.78 4.90 -11.45; Ti 2.76 1.99 12.02; Si 3.89 -0.38 11.94; Si -1.08 -5.18 11.48; Si 1.51 4.37 11.82; Si -2.08 1.32 -12.95; Si -0.82 -1.30 -13.15; Si 2.80 1.32 -12.95; Ti 0.34 -3.68 -13.11; Ti 0.37 0.90 -13.66; Ti 1.71 3.80 -13.11; Si 1.57 -1.49 -13.62; Si -0.69 3.28 -13.67; Si -3.31 -1.49 -13.62; Si -2.07 -4.20 -13.67; Si 0.55 6.19 -13.15; Ti -1.01 -6.59 -13.66"}, "run_times": ["relaxations with the learned potential PET-MAD, which propose the guest's sites, 3 runs (96 to 144 atoms): 41 to 340 s each on 16 vCPUs (AMD EPYC).", "r²SCAN relaxation in our DFT code, 21 runs (96 to 144 atoms): 55 to 583 s each on 8 vCPUs (AMD EPYC, Intel Xeon).", "r²SCAN single point, with a search for lower electronic states, in our DFT code, 2 runs (96 atoms): 269 to 425 s each on 8 vCPUs (AMD EPYC).", "PBEsol stresses of the perfect crystal, for its lattice, in our DFT code (6 atoms): 76 s on 16 vCPUs (AMD EPYC).", "PBEsol single point, with a search for lower electronic states, in our DFT code, 2 runs (96 atoms): 134 to 212 s each on 8 vCPUs (AMD EPYC).", "RPBE stresses of the perfect crystal, for its lattice, in our DFT code (6 atoms): 59 s on 16 vCPUs (AMD EPYC).", "RPBE single point, with a search for lower electronic states, in our DFT code, 2 runs (96 atoms): 117 to 183 s each on 8 vCPUs (AMD EPYC).", "r²SCAN single point, with a search for lower electronic states, in our DFT code, 2 runs (144 atoms): 27 to 41 s each on one H200.", "r²SCAN single point, with a search for lower electronic states, in our DFT code, 10 runs (144 atoms): 345 to 1,063 s each on 16 vCPUs (AMD EPYC, Intel Xeon).", "PBEsol single point, with a search for lower electronic states, in our DFT code, 2 runs (144 atoms): 240 to 266 s each on 16 vCPUs (AMD EPYC, Intel Xeon).", "RPBE single point, with a search for lower electronic states, in our DFT code, 2 runs (144 atoms): 198 to 293 s each on 16 vCPUs (AMD EPYC, Intel Xeon).", "PBEsol single point, with a search for lower electronic states, in our DFT code, 2 runs (144 atoms): 20 s each on one H200.", "RPBE single point, with a search for lower electronic states, in our DFT code, 2 runs (144 atoms): 21 to 24 s each on one H200."]}